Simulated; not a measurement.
{"formula": "BiAs3Se6", "space_group": "P2_1/m", "property": "dielectric response", "method": {"name": "r²SCAN perturbation theory for the field, and r²SCAN+rVV10 finite displacements for the vibrations, at 0 K", "program": "dft", "known_error": "In our tests of r²SCAN on salts of Pb or Bi, without spin–orbit coupling, the static permittivity was typically 17% from the measured one and up to 68% (12 crystals), and the electronic permittivity was typically 26% too low where it was over 10 (6 crystals)."}, "notes": ["The indices and the reflectance, at normal incidence, hold well below the gap and above the vibrations, and the polarisability is by Clausius and Mossotti's relation. A single permittivity is a mean over directions, and the single index and the reflectance follow from the mean electronic permittivity. The principal indices are listed lowest first, and the birefringence is their spread.", "Tensors have x along a and y in the plane of a and b, and a Born tensor is that of the atom at its site's listed position, with a row for each direction of the field. An element's sites are numbered in the structure's order.", "The listed frequencies are harmonic, at Γ and transverse, with each degenerate set given once. Stability away from Γ wasn't calculated.", "The remaining notes are on the crystal's structure and ground state.", "With spin–orbit coupling a gap in r²SCAN+rVV10 is usually too narrow, so it needn't be nearer the real one than the gap without."], "caution": "Some of these results are doubtful; see the notes after them.", "structure": {"cell": {"a": 11.719, "b": 3.839, "c": 12.047, "beta": 108.46}, "sites": [["Bi", "2e", 0.1729, 0.25, 0.5016], ["As", "2e", 0.3637, 0.25, 0.9472], ["As", "2e", 0.5997, 0.25, 0.6326], ["As", "2e", 0.9162, 0.25, 0.1572], ["Se", "2e", 0.1398, 0.25, 0.9868], ["Se", "2e", 0.2478, 0.25, 0.2969], ["Se", "2e", 0.5604, 0.25, 0.8958], ["Se", "2e", 0.6031, 0.25, 0.4345], ["Se", "2e", 0.7398, 0.25, 0.2204], ["Se", "2e", 0.9836, 0.25, 0.6299]], "relaxed_in": "r²SCAN+rVV10", "starting_structure": "a calculated one from the Alexandria database"}, "values": {"static_permittivity": 76.0, "electronic_permittivity": 15.8, "ionic_permittivity": 60.2, "refractive_index": 3.98, "principal_refractive_indices": [3.215, 4.145, 4.463], "birefringence": 1.248, "reflectance_below_the_gap": 0.358, "electronic_polarisability_Å3_per_formula_unit": 51.0, "static_permittivity_tensor": [[106, 0, 4.6], [0, 99.4, 0], [4.6, 0, 22.7]], "electronic_permittivity_tensor": [[16.1, 0, 2.5], [0, 19.9, 0], [2.5, 0, 11.4]], "born_charges_e": [{"site": "Bi", "mean": 5.88, "tensor": [[8.49, 0, -0.48], [0, 5.88, 0], [0.33, 0, 3.27]]}, {"site": "As1", "mean": 4.78, "tensor": [[5.08, 0, 1.08], [0, 7.07, 0], [2.26, 0, 2.18]]}, {"site": "As2", "mean": 3.85, "tensor": [[3.67, 0, 0.44], [0, 6.23, 0], [0.31, 0, 1.65]]}, {"site": "As3", "mean": 3.07, "tensor": [[2.39, 0, 1.38], [0, 4.71, 0], [0.88, 0, 2.11]]}, {"site": "Se1", "mean": -2.16, "tensor": [[-2.6, 0, -0.09], [0, -3.33, 0], [-0.57, 0, -0.54]]}, {"site": "Se2", "mean": -2.8, "tensor": [[-2.87, 0, 0.75], [0, -4.55, 0], [0.07, 0, -0.97]]}, {"site": "Se3", "mean": -2.86, "tensor": [[-2.94, 0, -0.23], [0, -3.96, 0], [-0.8, 0, -1.67]]}, {"site": "Se4", "mean": -3.21, "tensor": [[-4.75, 0, -0.54], [0, -3.52, 0], [-0.9, 0, -1.36]]}, {"site": "Se5", "mean": -2.76, "tensor": [[-2.13, 0, -0.9], [0, -3.84, 0], [-0.91, 0, -2.3]]}, {"site": "Se6", "mean": -3.8, "tensor": [[-4.35, 0, -1.4], [0, -4.7, 0], [-0.66, 0, -2.35]]}], "infrared_active_frequencies_cm-1": [19, 26, 39, 50, 55, 56, 65, 72, 78, 92, 101, 108, 122, 123, 126, 137, 140, 140, 145, 152, 175, 191, 209, 215, 233, 244, 257], "permittivity_that_each_adds": [8.85, 2.04, 4.43, 10.9, 0.09, 0.54, 6.41, 4.42, 6.3, 8.56, 0.36, 0.64, 2.27, 0.46, 2.07, 0.53, 0.33, 0.06, 0.04, 0.03, 0.44, 0.07, 0.03, 0.13, 0.03, 0.13, 0.03], "other_optical_frequencies_cm-1": [35, 38, 41, 55, 59, 63, 63, 68, 79, 84, 91, 95, 102, 108, 109, 124, 131, 131, 142, 144, 152, 154, 157, 169, 175, 210, 219, 234, 244, 247], "highest_polar_longitudinal_frequency_cm-1": 259}, "ground_state": {"method": "r²SCAN+rVV10", "program": "dft", "energy_above_hull_meV_per_atom": 34, "magnetic_order": "none"}, "notes_on_the_results": {"notes": ["The least direct gap is only 0.87 eV in r²SCAN+rVV10, whose gaps are usually too narrow, and spin–orbit coupling is left out, so the electronic permittivity and the figures that follow from it may be far off.", "Of the 60.2 that the ions add to the mean permittivity, 10.9 comes from the vibration at 50 cm⁻¹ (kinetic energy 50% Se, 28% Bi and 23% As), 8.85 from that at 19 cm⁻¹ (49% Se, 28% Bi and 22% As) and 8.56 from that at 92 cm⁻¹ (55% As and 41% Se). The polar vibrations' mean frequency, weighted by what each adds and taken over inverse squares, is 39 cm⁻¹.", "The lowest optical vibration's kinetic energy is 49% Se, 28% Bi and 22% As, and the highest one's 54% As and 45% Se.", "The lowest frequency is too near zero to tell whether the crystal would distort, since for such a vibration a real one under 20 cm⁻¹ can't be told from an imaginary one.", "The structure's symmetry forbids piezoelectricity.", "The remaining notes are on the crystal's structure and ground state.", "The ground state's band edges weren't searched for again with spin–orbit coupling, so its gap with that may be too wide.", "Spin–orbit coupling narrows the gap in r²SCAN+rVV10 little, if at all. In our tests on such compounds of Pb, Bi or Po, that gap was typically 20 to 30% narrower than HSE06's, which may itself be too wide."]}, "run_times": {"this_property": ["r²SCAN+rVV10 finite-difference Γ-point phonons with their ground state, 2 runs (20 atoms): 6.3 min (48 k-points) and 21 min (168 k-points) on 16 vCPUs (AMD EPYC).", "r²SCAN DFPT permittivity and Born charges with their ground state (20 atoms, 48 k-points, 144-point k-mesh for the density and further k-points of its own for the field's response): 8.1 min on 16 vCPUs (AMD EPYC).", "Together these used 9.5 vCPU-hours."]}}